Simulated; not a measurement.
{"material": "amorphous Hf₇₉Ti₁₂Zr₉ oxide", "family": "amorphous high-κ oxides", "design": {"base": "Hf", "second": "Zr", "second_percent": 9, "third": "Ti", "third_percent": 12, "fourth": null, "fourth_percent": 0, "nitrogen": 0}, "nominal_atomic_percent": {"Hf": 26.33, "O": 66.67, "Ti": 4.0, "Zr": 3.0}, "method": "One cell of this glass, which learned potentials quenched from the melt and DFT then relaxed. One cell's values scatter about the glass's. Springs kept the hot anions from pairing. So fast a quench leaves more disorder than a real glass has, and the composition may really crystallise or unmix. VASP then calculated the cells in r²SCAN+rVV10 at one k-point, without spin. A cell counts as relaxed if no force is over 0.15 eV/Å. A learned potential proposes how the ions follow a strain or a field, and directions in which it slides are pinned. That can leave one cell's modulus a fifth too high. The moduli are Voigt's averages, an upper bound. Neighbours are counted within 1.32 times the cation's usual distance to its three nearest anions, and their means are over the cations. The mean bond length averages each kind of bond's median. The formation energy is from the elements' crystals and molecules, whose runs had their own cutoff and k-meshes, with no correction. The electrons' responses are plain r²SCAN's. The spectrum is of independent electrons on a finer mesh, with the empty bands raised by HSE06's shift. Tauc's line is fitted where α is 30,000 to 200,000 per cm, and no gap is given where it ends well below the cells' lowest transitions. The index is at 633 nm, from ε∞ in a finite field, with that spectrum's dispersion.", "check_against_measurements": {"summary": "Against measurements on dense films and bulk glasses of oxides and oxynitrides, this method's mean error, and its root-mean-square error in a change, were: density 1% low and 5% (45 cases); Young's modulus 18% low and 21% (29 cases); index 1% high and 3% (34 cases); dielectric constant κ 3% low and 37% (76 cases); Tauc gap 13% low and 23% (31 cases, and 1 with no value). Over amorphous materials of all sorts, they were 1% high and 2% for 50 bond lengths, and 1% high and 13% for 53 coordination numbers. No formation energy or thermal conductivity was compared.", "properties": {"density": {"bar": "met", "least_change_taken_as_resolved": "12%"}, "Young's modulus": {"bar": "missed, with an error in a change of 21% (23% among films), against a bar of 11% and 64% for predicting no change", "least_change_taken_as_resolved": "26%"}, "refractive index": {"bar": "missed, with an error in a change of 4.1% among films, against a bar of 3.5% and 19% for predicting no change", "least_change_taken_as_resolved": "7%"}, "dielectric constant κ": {"bar": "missed, with an error in a change of 37% (45% among films), against a bar of 15% and 90% for predicting no change", "least_change_taken_as_resolved": "57%"}, "Tauc gap": {"bar": "missed, with an error in a change of 23%, against a bar of 9% and 39% for predicting no change", "least_change_taken_as_resolved": "26%"}, "mean bond length": {"bar": "missed, with an error in a change of 2.7% among films, against a bar of 2% and 22% for predicting no change", "least_change_taken_as_resolved": "4%"}, "mean coordination number": {"bar": "missed, with an error in a change of 13% (15% among films), against a bar of 10% and 69% for predicting no change", "least_change_taken_as_resolved": "17%"}}}, "atoms_in_the_cell": {"Hf": 26, "O": 66, "Ti": 4, "Zr": 3}, "density_g_per_cm3": 8.553, "youngs_modulus_gpa": 141.892, "mean_coordination": 6.242, "mean_bond_length_angstrom": 2.091, "formation_energy_ev_per_atom": -3.657, "bulk_modulus_gpa": 135.982, "shear_modulus_gpa": 53.5, "failures": [], "structure_from_the_learned_potential": {"cubic_cell_side_angstrom": 10.643, "positions_angstrom": {"Hf": [[2.354, 8.781, 1.898], [6.902, 6.779, 3.159], [0.313, 0.665, 2.645], [9.307, 10.445, 10.206], [5.289, 3.381, 3.059], [3.422, 5.973, 3.579], [5.586, 0.092, 2.603], [5.99, 1.067, 9.677], [2.876, 0.74, 5.138], [6.406, 1.185, 5.818], [4.192, 3.261, 8.015], [9.647, 6.944, 6.925], [8.498, 3.358, 9.201], [8.148, 4.103, 5.589], [8.324, 9.151, 4.696], [10.162, 6.424, 3.292], [2.947, 1.176, 0.676], [1.302, 8.664, 5.033], [5.86, 6.294, 6.34], [6.112, 5.004, 0.222], [1.02, 8.172, 9.318], [10.149, 1.327, 5.482], [7.204, 9.264, 8.021], [3.071, 5.695, 0.165], [1.561, 0.501, 8.073], [5.88, 8.52, 0.373]], "O": [[10.002, 6.968, 8.885], [2.075, 7.566, 0.344], [0.335, 1.931, 7.281], [3.768, 7.607, 2.622], [7.776, 0.359, 8.898], [4.735, 1.09, 4.487], [4.13, 1.75, 9.784], [9.945, 6.124, 1.398], [9.503, 2.121, 3.518], [5.274, 4.504, 6.919], [8.36, 0.677, 6.009], [6.862, 2.84, 10.357], [7.04, 6.769, 1.045], [2.186, 5.255, 2.083], [1.62, 1.614, 9.742], [2.636, 9.473, 8.695], [6.052, 8.7, 2.368], [10.102, 7.656, 5.073], [6.911, 10.446, 4.15], [3.943, 10.049, 1.259], [3.057, 1.543, 7.003], [5.343, 9.681, 9.238], [7.943, 3.189, 7.364], [0.441, 4.645, 3.762], [5.663, 1.855, 7.659], [6.428, 0.029, 0.718], [0.37, 5.513, 6.554], [2.258, 6.753, 5.025], [8.584, 7.94, 3.062], [10.072, 10.22, 4.139], [5.385, 5.672, 4.239], [1.0, 10.545, 6.079], [7.944, 5.828, 6.655], [10.439, 4.066, 8.808], [2.417, 4.226, 7.244], [9.304, 0.672, 1.417], [5.844, 10.016, 6.709], [0.039, 9.974, 8.762], [9.706, 1.758, 9.7], [7.855, 5.268, 9.745], [3.955, 6.976, 6.809], [8.64, 8.739, 6.773], [4.104, 1.976, 2.078], [3.247, 9.47, 5.846], [7.735, 8.661, 9.997], [2.259, 6.45, 8.828], [2.094, 10.118, 3.607], [1.281, 2.364, 1.628], [6.792, 7.705, 4.983], [3.341, 3.848, 3.967], [6.62, 3.042, 4.81], [1.346, 1.874, 4.224], [0.953, 7.908, 3.075], [9.568, 3.58, 0.697], [4.823, 6.867, 10.513], [6.961, 4.273, 2.059], [6.573, 1.845, 2.498], [4.603, 4.888, 1.691], [1.865, 4.175, 10.354], [6.08, 7.614, 7.848], [1.361, 10.465, 1.107], [8.38, 5.475, 3.984], [10.19, 8.627, 0.157], [1.077, 7.883, 7.09], [4.512, 4.459, 9.639], [9.978, 3.393, 5.704]], "Ti": [[0.573, 3.768, 7.201], [0.507, 3.035, 10.452], [2.191, 6.221, 7.018], [1.682, 3.637, 3.088]], "Zr": [[4.244, 8.889, 7.532], [8.369, 2.611, 1.984], [8.914, 6.944, 0.007]]}}, "structure_relaxed_by_dft": {"cubic_cell_side_angstrom": 10.616, "positions_angstrom": {"Hf": [[2.367, 8.76, 1.891], [6.894, 6.733, 3.127], [0.314, 0.653, 2.644], [9.262, 10.414, 10.2], [5.278, 3.395, 3.078], [3.412, 5.959, 3.574], [5.587, 0.09, 2.612], [5.964, 1.068, 9.661], [2.878, 0.739, 5.128], [6.415, 1.198, 5.824], [4.167, 3.25, 7.997], [9.619, 6.93, 6.914], [8.464, 3.335, 9.161], [8.152, 4.092, 5.556], [8.306, 9.106, 4.676], [10.161, 6.405, 3.275], [2.937, 1.184, 0.69], [1.274, 8.661, 5.018], [5.853, 6.27, 6.32], [6.095, 4.988, 0.211], [1.013, 8.158, 9.295], [10.127, 1.313, 5.484], [7.187, 9.257, 7.996], [3.068, 5.694, 0.17], [1.545, 0.503, 8.07], [5.851, 8.513, 0.381]], "O": [[9.985, 6.939, 8.87], [2.053, 7.542, 0.346], [0.311, 1.927, 7.284], [3.785, 7.562, 2.57], [7.74, 0.383, 8.873], [4.743, 1.1, 4.493], [4.107, 1.766, 9.774], [9.919, 6.079, 1.382], [9.459, 2.094, 3.531], [5.259, 4.478, 6.89], [8.349, 0.629, 6.011], [6.838, 2.841, 10.342], [7.005, 6.758, 1.024], [2.171, 5.245, 2.086], [1.597, 1.611, 9.736], [2.627, 9.456, 8.681], [6.053, 8.677, 2.375], [10.06, 7.624, 5.052], [6.92, 10.443, 4.133], [3.956, 10.022, 1.248], [3.044, 1.549, 6.996], [5.329, 9.667, 9.211], [7.91, 3.139, 7.315], [0.439, 4.612, 3.762], [5.638, 1.847, 7.66], [6.433, 0.023, 0.724], [0.365, 5.499, 6.535], [2.224, 6.74, 4.996], [8.571, 7.907, 3.027], [10.084, 10.162, 4.149], [5.38, 5.632, 4.221], [1.011, 10.527, 6.081], [7.932, 5.8, 6.633], [10.401, 4.059, 8.784], [2.413, 4.225, 7.218], [9.279, 0.668, 1.429], [5.821, 10.001, 6.684], [0.022, 9.949, 8.745], [9.669, 1.746, 9.681], [7.836, 5.248, 9.708], [3.947, 6.956, 6.748], [8.614, 8.704, 6.752], [4.062, 1.99, 2.097], [3.238, 9.44, 5.821], [7.719, 8.652, 9.956], [2.266, 6.455, 8.792], [2.109, 10.095, 3.592], [1.26, 2.359, 1.632], [6.783, 7.669, 4.954], [3.332, 3.848, 3.976], [6.626, 3.03, 4.781], [1.337, 1.854, 4.22], [0.957, 7.896, 3.057], [9.528, 3.561, 0.684], [4.803, 6.861, 10.463], [6.943, 4.296, 2.071], [6.534, 1.862, 2.474], [4.582, 4.884, 1.684], [1.876, 4.163, 10.316], [6.059, 7.603, 7.819], [1.361, 10.433, 1.102], [8.383, 5.456, 3.968], [10.159, 8.607, 0.174], [1.056, 7.871, 7.064], [4.502, 4.455, 9.61], [9.972, 3.376, 5.683]], "Ti": [[0.573, 3.76, 7.182], [0.497, 3.038, 10.422], [2.18, 6.213, 6.986], [1.684, 3.621, 3.081]], "Zr": [[4.234, 8.86, 7.507], [8.336, 2.609, 1.991], [8.883, 6.928, 0.01]]}}, "run_times": ["melt and quench on the learned potential PET-MAD-S 1.6 (with VASP's single points, to correct its pressure), 6 runs (99 to 102 atoms): 3,464 to 5,267 s each on 4 vCPUs (AMD EPYC, Intel Xeon).", "r²SCAN+rVV10 relaxation in VASP, 6 runs (99 to 102 atoms): 339 to 4,002 s each on 16 vCPUs (AMD EPYC, Intel Xeon).", "r²SCAN response to a field in VASP, 4 runs (99 atoms): 981 to 1,958 s each on 16 vCPUs (AMD EPYC, Intel Xeon).", "r²SCAN+rVV10 force constants in VASP, 4 runs (99 atoms): 556 to 993 s each on 16 vCPUs (AMD EPYC, Intel Xeon).", "r²SCAN+rVV10 elastic constants in VASP, 5 runs (99 to 102 atoms): 980 to 2,134 s each on 16 vCPUs (AMD EPYC, Intel Xeon).", "HSE06 levels in VASP, 4 runs (99 atoms): 174 to 336 s each on 16 vCPUs (AMD EPYC).", "r²SCAN optical spectrum in VASP, 4 runs (99 atoms): 837 to 1,079 s each on 16 vCPUs (AMD EPYC).", "r²SCAN+rVV10 elastic constants in VASP, with no result: 1,467 s on 16 vCPUs (AMD EPYC)."]}